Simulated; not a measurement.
{"formula": "Sc4FePd3", "space_group": "P4/mmm", "property": "magnetocrystalline anisotropy and orbital moments", "method": {"name": "r²SCAN with spin–orbit coupling, in the projected form, by second variation, summed by tetrahedra", "program": "dft", "known_error": "On 20 ferromagnetic metals in our tests, given their measured structures and orders, it had the measured easy direction for 16 and the anisotropy constant within a factor of two for 10, but another order can reverse its sign. r²SCAN has no unique form for spins that can tilt. On 60 random magnets with small cells, in the DFT code but with smearing, older PAW data and coarser k-meshes, the spin–orbit part in its multicollinear form, which we trust less, differed from the projected form's by a median of 21%, and had the other sign for 6. In the projected form, second variation came within 10% of self-consistent runs for 56 of the 58 of those that had both."}, "notes": ["The anisotropy is for 0 K, and includes the dipolar energy. We haven't tested the orbital moments against measurements.", "An element's sites are numbered as they come in the structure.", "The remaining notes are on the crystal's structure and ground state.", "r²SCAN puts the magnetic metals Cr, Fe and Co too low in energy beside many of their compounds, so one that has been made can seem unstable, most of all where that element is among its competing phases.", "r²SCAN can give a metal moments that are too large, or that the real one lacks, and can choose the wrong order."], "caution": "The crystal's structure or ground state is in some doubt; see the notes after the results.", "structure": {"cell": {"a": 3.278, "c": 13.019}, "sites": [["Sc", "2g", 0, 0, 0.1187], ["Sc", "2g", 0, 0, 0.3734], ["Fe", "1c", 0.5, 0.5, 0], ["Pd", "1d", 0.5, 0.5, 0.5], ["Pd", "2h", 0.5, 0.5, 0.252]], "relaxed_in": "r²SCAN", "starting_structure": "a calculated one from the Alexandria database"}, "values": {"anisotropy_constant_MJ_per_m3": -0.082, "anisotropy_energy_meV_per_magnetic_atom": -0.071, "easy_plane_at_right_angles_to": "c", "direction_is_clear_of_the_k_point_error": true, "spin_magnetisation_T": 0.1, "orbital_moments_μB": {"spins along c": {"Sc1": -0.002, "Fe": 0.054, "Pd1": 0.0, "Pd2": 0.0}, "spins along a": {"Sc1": -0.003, "Fe": 0.058, "Pd1": 0.004, "Pd2": 0.004}}}, "ground_state": {"method": "r²SCAN", "program": "dft", "energy_above_hull_meV_per_atom": 54, "magnetic_order": "ferromagnetic", "kind_of_order_is_decided_in_this_method": false}, "notes_on_the_results": {"notes": ["Spin–orbit coupling is added to the collinear state by second variation. In r²SCAN the spin moments within atomic spheres are Sc1 −0.30, Fe 2.27, Pd1 0.04 μB. The magnetic atoms are taken to be those of Fe.", "The spins lie in the plane at right angles to c. Along c they cost 0.071 meV per magnetic atom more, so K = −0.082 MJ/m³, to within about 0.033 from the k-points and how they are summed.", "In meV per magnetic atom, the energy along a less that along c is made of −0.046 from spin–orbit coupling in second variation with smearing, −0.007 from removing the smearing and −0.018 from the dipolar fields between the atoms (without a sample's shape). Half the change in each element's spin–orbit energy is Sc −0.002, Fe −0.083, Pd +0.040. That splits what two elements cause together equally between them, and would add up to the first part if second order were exact.", "Orbital moments are means over a site's atoms, projected on orthogonalised (Löwdin) atomic orbitals, in second variation, and positive where parallel to the atom's spin.", "The anisotropy field 2|K|/M would be 1.98 T, but no field, magnetic hardness or energy product is given as a value where μ₀M is under 0.2 T.", "The dipolar part is summed over the spin density of the run without spin–orbit coupling. It leaves out each atom's field on itself, taking an atom to be all the points that lie nearest to it. With touching spheres as the atoms, it would be −0.015 meV per magnetic atom, in place of −0.018.", "In its projected form, r²SCAN sees the spin density only along the direction that is being tested, so a tilt of the spins away from that direction has no exchange field.", "The finest k-mesh has 2,904 points. The directions' energies are summed on it by tetrahedra, which have no smearing but converge more slowly with the k-mesh. The density, the spin and orbital moments and the elements' shares have a Gaussian smearing of 0.1 eV. The PAW data and the cutoff, of 561 eV, are the defaults of the DFT code.", "The remaining notes are on the crystal's structure and ground state.", "The magnetic order is undecided, since the lowest states are too close to rank with confidence."]}, "run_times": {"this_property": ["r²SCAN single point (8 atoms, 363 k-points, spin-polarised): 89 s on 4 vCPUs (Intel Xeon).", "NumPy and SciPy, dipolar sum over the spin density: 12 s on 4 vCPUs (Intel Xeon).", "r²SCAN single point with force-theorem magnetic anisotropy, continued from the converged state (8 atoms, 363 k-points, 2,904-point k-mesh for the non-self-consistent bands, spin-polarised): 12 min on 4 vCPUs (Intel Xeon).", "Together these used 55 vCPU-minutes."]}}